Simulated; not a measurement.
{"formula": "BaFeSi4O10", "space_group": "P4/ncc", "property": "relaxed structure and ground state", "method": {"name": "vdW-DF-cx", "program": "VASP 6.6.1", "in_general": "The crystal is relaxed with density functional theory in VASP, a plane-wave PAW code, using vdW-DF-cx, a nonlocal van der Waals functional, with spin. DFT starts from a learned potential's guess (PET-MAD or PET-OMat) where that lies near the starting structure, and from the starting structure too where the guess goes far. A few collinear magnetic orders are tried wherever a moment survives, and the relaxation keeps the starting symmetry unless such an order lowers it. All this is at 0 K, for perfectly ordered crystals, without zero-point energy, spin–orbit coupling or a Hubbard U. VASP gives the energies, forces and stresses, and our own optimiser moves the atoms and the cell, with the stress corrected for the finite cutoff.", "caveats": ["This functional's exchange is a GGA's, which makes a magnetic insulator's gap far too narrow, or closes it. In our test rev-vdW-DF2 gave NiCl₂ 1.0 eV, where HSE06 gave 4.2."]}, "notes": ["This functional's exchange is a GGA's, which makes a magnetic insulator's gap far too narrow, or closes it. In our test rev-vdW-DF2 gave NiCl₂ 1.0 eV, where HSE06 gave 4.2."], "structure": {"origin_choice": 2, "cell": {"a": 7.541, "c": 16.19}, "sites": [["Ba", "4b", 0.75, 0.25, 0], ["Fe", "4c", 0.25, 0.25, 0.09], ["Si", "16g", 0.0153, 0.0663, 0.3464], ["O", "8f", 0.5305, 0.4695, 0.25], ["O", "16g", 0.0006, 0.2191, 0.8647], ["O", "16g", 0.0239, 0.118, 0.089]], "relaxed_in": "vdW-DF-cx", "starting_structure": "a measured one from the Crystallography Open Database", "before_relaxation": {"space_group": "P4/ncc", "origin_choice": 2, "cell": {"a": 7.516, "c": 16.077}, "sites": [["Ba", "4b", 0.75, 0.25, 0], ["Fe", "4c", 0.25, 0.25, 0.092], ["Si", "16g", 0.0191, 0.0646, 0.3452], ["O", "8f", 0.5258, 0.4742, 0.25], ["O", "16g", 0.0025, 0.2223, 0.8623], ["O", "16g", 0.0254, 0.1085, 0.09]]}}, "values": {"volume_Å3_per_atom": 14.38, "density_g_per_cm3": 3.36, "formation_energy_eV_per_atom": -2.668, "band_gap_eV": 1.22, "least_direct_gap_eV": 1.22, "magnetic_order": "antiferromagnetic", "net_spin_moment_μB_per_formula_unit": 0.0, "largest_atomic_spin_moment_μB": 3.32}, "measured": ["Measured at an unlisted temperature: a = 7.516 Å and c = 16.077 Å (Hazen and Burnham, American Mineralogist 59, 1166, 1974; COD 9000418). The relaxed volume is 1.4% larger. In the measured cell, the relaxed fractional coordinates put every atom within 0.08 Å of its measured place."], "notes_on_the_results": {"notes": ["Relaxed BaFeSi₄O₁₀: space group P4/ncc, 64 atoms in the primitive cell, 14.38 Å³ per atom, 3.36 g/cm³", "Neighbours: Ba has 8 O (4 at 2.71 and 4 at 2.90 Å) [4 more O at 3.56 Å]. Fe has 4 O at 1.97 Å [FeO₄ square]. Si has 4 O at 1.60 to 1.65 Å [SiO₄ tetrahedron, angles 105 to 115°]. O1 has 2 Si at 1.62 Å (176° apart). O2 has 2 Si at 1.64 and 1.65 Å (150° apart) and 1 Ba at 2.90 Å. O3 has 1 Si at 1.60 Å, 1 Fe at 1.97 Å (Si–O–Fe 133°) and 1 Ba at 2.71 Å. The shortest Si–Si distance is 3.18 Å, Fe–Si 3.28 Å and Ba–Si 3.48 Å.", "Formation energy: −2.668 eV per atom, from bcc Ba (space group Im-3m), ferromagnetic bcc Fe (space group Im-3m), Si (space group Fd-3m) and O₂ molecules.", "Magnetism: undecided, since the lowest states are too close to rank with confidence. One has a net moment of 4.0 μB per formula unit, and the results here are for another, which is antiferromagnetic, with no net moment. Spins are parallel out to 6.08 Å, and opposed in all of the Fe–Fe pairs at 7.44 Å and in none at 7.54 Å. The spins form (001) layers 2.9 to 5.2 Å apart, two up and two down. The moments within atomic spheres, whose radii are about 0.4 of each atom's shortest bond and so grow with it, are Fe ±3.32, O3 ±0.06 μB. With these spins parallel, the net moment is 4.00 μB per formula unit, which counts the spin outside the spheres too. A doubled cell would be over our limit of 80 atoms, so spins that are one cell apart were parallel in every start.", "This is the lowest state found from five collinear starts. On the structure relaxed from parallel spins, rougher runs with fewer k-points give the states these energies in meV per Fe, by the share of Fe–Fe pairs that are opposed: this order (none at 6.08 Å and all at 7.44 Å), −0.1; all at 6.08 Å and all at 7.44 Å, −0.1; all at 6.08 Å and none at 7.44 Å, 0.0; parallel, 0. With the full k-points, and relaxed only where that promised a gain, this state lies 0.1 meV per Fe below parallel spins. Relaxing this order promised next to no gain, so its structure is the one to which the parallel start relaxed. The list leaves out the state without moments, which lies at +1842.", "Band gap (vdW-DF-cx): 1.22 eV, direct, at a point near k = (0.38, 0.21, 0.25). The valence bands are as high at A, to within 0.01 eV. The conduction bands are as low at R, to within 0.01 eV. Here k is in the reciprocal axes of the conventional cell."]}, "run_times": {"this_calculation": ["The learned potential PET-OMat, first guess at the structure, which DFT may not use (64 atoms): 10 s on 4 vCPUs (AMD EPYC).", "VASP, vdW-DF-cx single point, 8 runs (64 atoms): from 3.2 min (8 k-points, light settings) to 21 min (32 k-points, spin-polarised) on 32 vCPUs, summing to 80 min.", "The learned potential PET-OMat, finite-difference Hessian to precondition DFT's relaxation (64 atoms): 18 s on 4 vCPUs (AMD EPYC).", "VASP, vdW-DF-cx relaxation (64 atoms, 8 k-points, spin-polarised, 7 steps): 44 min on 32 vCPUs (AMD EPYC).", "VASP, vdW-DF-cx single point with band energies (64 atoms, 32 k-points, bands at 53 k-points, spin-polarised): 2.6 h on 32 vCPUs (AMD EPYC).", "Together these used 150 vCPU-hours."]}}